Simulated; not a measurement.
{"formula": "PdRhO4", "space_group": "P2_1/c", "property": "magnetic moments under pressure", "method": {"name": "r²SCAN, from cells of slightly less and more volume with the shape and atoms relaxed, at 0 K", "program": "dft", "known_error": "In our tests of r²SCAN on three strongly magnetic metals, the net moment's fall with pressure was within 12% of the measured one in two of them, but three times too small in YFe₂, and in 29 crystals whose d ln m/d ln V was 1 or more, another meta-GGA found no magnetic order in half, and typically differed by a factor of two in the rest."}, "notes": ["The remaining notes are on the crystal's structure and ground state.", "Without a U, r²SCAN can turn an insulating oxide or halide with moments into a metal.", "r²SCAN can give a metal moments that are too large, or that the real one lacks, and can choose the wrong order."], "caution": "The crystal's structure or ground state is in some doubt; see the notes after the results.", "values": {"log_moment_slope_with_log_volume": 0.27, "hydrostatic_bulk_modulus_GPa": 214}, "structure": {"cell": {"a": 5.546, "b": 4.389, "c": 5.552, "beta": 112.6}, "sites": [["Pd", "2a", 0, 0, 0], ["Rh", "2d", 0.5, 0, 0.5], ["O", "4e", 0.1777, 0.2387, 0.3253], ["O", "4e", 0.3342, 0.7293, 0.6677]], "relaxed_in": "r²SCAN", "starting_structure": "a calculated one from the Alexandria database"}, "ground_state": {"method": "r²SCAN", "program": "dft", "energy_above_hull_meV_per_atom": 11, "magnetic_order": "ferromagnetic", "kind_of_order_is_decided_in_this_method": false}, "notes_on_the_results": {"notes": ["With 2% less and more volume (steps of 0.02 in ln V), and the shape and atoms relaxed, in the same magnetic order, the pressure changes by +4.48 and −4.09 GPa, which is a bulk modulus of 214 GPa. Each 1% of volume changes a by 0.23%, b by 0.53% and c by 0.23%, and the angles too.", "The integral of the spin density's size, which is 0.18 μB per atom, changes by −0.50% when squeezed and by +0.58% when stretched, so d ln m/d ln V is 0.27. The net moment doesn't change.", "The remaining notes are on the crystal's structure and ground state.", "The magnetic order is undecided, since the lowest states are too close to rank with confidence.", "The ground state leaves out spin–orbit coupling, which is strong on Rh, and can change or remove the moments, and with them the order and any gap."]}, "run_times": {"this_property": ["r²SCAN relaxation in a fixed cell, 7 runs (12 atoms, 672 k-points, spin-polarised): from 20 s (2 steps) to 77 s (3 steps) on 16 vCPUs, summing to 4.8 min."]}}